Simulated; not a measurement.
{"material": "amorphous SiO₂/largely crystalline HfO₂ with an oxide layer of 75% Y and 25% Ge", "family": "dipole layers between amorphous silica and largely crystalline hafnia", "design": {"dopant": "Y", "codopant": "Ge", "share": 25}, "added_cations_1e14_per_cm2": {"Ge": 1.81, "Y": 5.44}, "method": "Learned potentials made this structure. NEP89 quenched the two films, and PET-MAD relaxed them, and then, with every mass set to 25 u, melted the middle of the stack at 5000 K, held it at 3200 K for 4.5 ps, cooled it to 1400 K in 9 ps and then to 100 K, and relaxed it. r²SCAN at 500 eV (PAW, Γ point, dipole correction) then relaxed it for up to 12 steps, towards 0.12 eV/Å. Atoms tagged 0 stayed where the potentials put them, and those tagged 2 moved as one body. The undoped stacks' and crystalline oxides' values were calculated beforehand in the DFT code, with the same PAW files. A threshold shift is the vacuum step of a blank, which is the same stack with a layer of HfO₂, less this stack's.", "check_against_measurements": "This method missed its check: for six elements, differences between mean shifts were 0.32 V off, where 0.25 was allowed and predicting no change gives 0.44. That supports a large change's direction, and not its size. The other quantities are unchecked. No measured shift was compared for Ge. Measured with Y alone, in other stacks: −0.14 V for 0.1 nm of its oxide, and −0.22 V for 0.7 nm (Zheng et al., IEEE Transactions on Electron Devices, 2022).", "limits": "There is no silicon channel, gate metal or fixed charge, and the layer was put at the interface by hand. The potentials have no explicit long-range electrostatics. PET-MAD's energies favour large dipoles more than r²SCAN's do, so it probably exaggerates differences between layers. The slab's free faces can set its gap. The melt's height is fixed by an assumed volume for each oxide, which the added thickness mostly repeats.", "note": "This is one small glass. Its step scatters from glass to glass by 0.6 to 1.2 V, depending on the layer, so only the mean of many is a prediction. A state's shares are as the DFT code divides it among the atoms, and another division would give other shares.", "zero_of_the_shifts": "The blank only adds HfO₂ to HfO₂, which should shift nothing, yet its vacuum step lies 0.26 ± 0.05 V from that of the stack with no layer, for an unknown cause. So the zero of these shifts is unsure by about that much, and those from the blank were mostly more negative than the measured ones.", "threshold_shift_of_all_cells_V": {"mean": -0.322, "standard_error": 0.075, "cells": 128, "mean_from_the_stack_with_no_layer": -0.057}, "r2SCAN": {"vacuum_step_hafnia_less_silica_eV": -2.09, "slab_gap_eV": 3.306, "highest_filled_state_shares": {"O": 0.95, "Si": 0.04, "Hf": 0.0, "Ge": 0.0, "Y": 0.01}, "lowest_empty_state_shares": {"O": 0.42, "Si": 0.0, "Hf": 0.56, "Ge": 0.02, "Y": 0.0}, "threshold_shift_V": 1.083, "largest_force_left_eV_per_angstrom": 0.082, "dopants": {"Ge": {"effective_coordination_number": 3.99, "oxygen_bond_angstrom": 1.76, "share_of_its_oxygens_on_Si": 0.38, "share_of_its_oxygens_on_Hf": 0.62}, "Y": {"effective_coordination_number": 5.19, "oxygen_bond_angstrom": 2.263, "share_of_its_oxygens_on_Si": 0.38, "share_of_its_oxygens_on_Hf": 0.62}}, "Si_O_Si_bridges": 40, "oxygens_on_one_Si": 16, "O_O_bonds": 0}, "structure_from_the_learned_potentials": {"cell_angstrom": [10.5, 10.5, 29.0], "elements": "O Si O Si O O O O O O Si O Si O O O O Si O Si O O O Si O O Si O O O O Si Si Si O O Si O Si O O O O O O O Si Si Si O Si O Si Si O Si O O O O Si O Si Si O O O O O O Si O O Hf O O Hf Hf Hf Hf O Hf O O Hf O Hf Hf Hf Hf O Hf O O O Hf O O Hf Hf O O O O O O O O O O O Hf Hf O O O O O Hf O Hf Hf O Hf Hf O O O Hf O O O O O O O Hf O O O O O O O Ge O O O O Y Y Y O Y O Y Ge O O O O O O Y O", "tags": "011100111010010010100100011001100000111000110001110100000111101111111011211212222112122221111221122112222122121211212221211211122221121111121211111111111111111111111", "positions_angstrom": [[3.092, 1.121, 7.523], [9.483, 10.395, 12.469], [4.878, 6.273, 10.036], [6.839, 9.408, 11.06], [2.183, 6.984, 5.732], [3.866, 6.94, 7.772], [1.746, 2.459, 9.189], [10.411, 8.157, 9.92], [5.601, 2.148, 12.163], [9.058, 6.115, 8.441], [1.153, 9.085, 10.578], [5.565, 9.463, 7.365], [1.804, 0.98, 8.489], [0.166, 5.55, 10.401], [3.583, 2.873, 5.709], [0.832, 9.074, 6.37], [6.639, 1.654, 9.714], [8.568, 6.41, 6.931], [1.742, 10.234, 9.516], [7.041, 9.083, 7.926], [3.903, 4.361, 8.006], [8.163, 10.234, 11.491], [1.005, 6.893, 8.044], [4.42, 4.039, 6.492], [9.868, 6.897, 6.041], [5.77, 10.458, 13.746], [5.647, 2.671, 10.587], [9.535, 0.22, 5.362], [8.294, 2.97, 7.992], [3.433, 0.824, 12.823], [2.341, 8.148, 11.08], [8.001, 0.454, 5.895], [0.483, 0.132, 6.097], [3.167, 1.306, 5.918], [6.786, 10.088, 5.157], [8.024, 4.979, 6.308], [2.612, 3.455, 10.098], [6.608, 8.216, 12.23], [8.42, 5.135, 15.982], [7.524, 7.674, 7.173], [7.779, 2.079, 5.716], [0.487, 0.898, 7.544], [7.021, 8.891, 9.537], [10.106, 4.184, 12.657], [7.997, 10.326, 7.424], [5.934, 3.531, 6.698], [3.774, 6.914, 6.128], [7.77, 2.874, 9.542], [3.512, 7.507, 15.169], [0.343, 9.922, 11.731], [7.532, 3.424, 6.64], [4.143, 8.345, 16.413], [3.947, 5.738, 8.879], [5.308, 9.598, 5.768], [4.627, 8.132, 5.416], [0.841, 7.464, 6.52], [4.285, 0.281, 5.35], [6.63, 3.936, 10.179], [9.658, 1.511, 12.778], [1.185, 0.876, 15.621], [9.064, 2.932, 12.274], [4.343, 5.45, 5.664], [10.401, 6.678, 9.242], [4.963, 0.632, 12.471], [8.978, 2.845, 10.623], [1.768, 3.545, 11.492], [4.097, 2.824, 10.231], [2.702, 5.108, 9.862], [4.949, 2.68, 15.159], [1.712, 0.873, 5.286], [0.798, 4.853, 11.726], [7.724, 3.339, 13.016], [3.725, 3.071, 21.836], [8.876, 9.683, 19.004], [9.482, 3.885, 15.742], [8.926, 8.317, 23.791], [2.291, 9.865, 16.226], [10.223, 3.066, 23.419], [2.311, 8.318, 22.318], [4.975, 3.066, 23.42], [6.446, 10.066, 22.028], [6.034, 3.88, 13.917], [4.878, 1.549, 19.312], [8.975, 6.565, 21.833], [4.727, 6.214, 19.798], [8.926, 1.319, 23.79], [10.222, 6.566, 23.418], [10.224, 10.065, 23.42], [7.56, 1.316, 22.315], [2.807, 4.809, 16.811], [9.914, 7.961, 19.117], [5.102, 1.694, 17.05], [5.003, 4.211, 19.754], [8.975, 10.065, 21.833], [3.677, 8.319, 23.794], [5.882, 8.287, 17.513], [3.393, 6.115, 18.409], [3.676, 4.823, 23.795], [2.31, 4.819, 22.319], [6.925, 3.02, 19.414], [3.596, 5.929, 15.398], [0.867, 4.816, 23.841], [3.676, 1.32, 23.793], [8.926, 4.818, 23.791], [1.198, 6.568, 22.03], [2.204, 4.634, 20.252], [8.976, 3.067, 21.832], [6.119, 8.316, 23.839], [1.198, 2.933, 18.518], [6.448, 3.066, 22.03], [2.043, 9.911, 18.1], [4.974, 10.066, 23.42], [3.284, 2.97, 19.586], [7.401, 8.666, 20.153], [6.118, 1.316, 23.842], [10.438, 0.286, 19.638], [1.197, 3.067, 22.031], [1.197, 10.068, 22.031], [7.561, 4.816, 22.315], [6.678, 2.748, 17.513], [2.31, 1.318, 22.319], [8.32, 6.504, 19.152], [7.551, 4.818, 20.222], [7.56, 8.317, 22.316], [5.642, 10.211, 19.957], [6.672, 8.381, 15.351], [7.307, 1.098, 20.178], [3.725, 10.068, 21.835], [4.974, 6.566, 23.419], [6.446, 6.566, 22.028], [3.726, 6.569, 21.835], [4.817, 4.928, 12.907], [2.01, 8.504, 20.245], [0.868, 8.317, 23.843], [10.093, 5.339, 19.662], [2.382, 1.179, 20.249], [10.432, 3.47, 19.965], [1.158, 5.823, 17.014], [8.99, 2.767, 18.871], [0.868, 1.316, 23.843], [9.192, 6.46, 15.3], [6.118, 4.815, 23.841], [7.91, 8.19, 17.66], [4.814, 8.479, 19.388], [1.538, 10.146, 19.757], [9.219, 9.594, 13.833], [3.822, 0.524, 15.943], [6.222, 6.539, 18.579], [8.39, 5.422, 17.563], [8.86, 8.682, 15.684], [10.205, 2.054, 16.957], [2.846, 2.002, 14.504], [4.357, 7.868, 13.782], [3.682, 6.547, 11.81], [2.003, 8.127, 15.125], [1.24, 6.644, 19.129], [5.955, 8.715, 13.798], [1.862, 3.748, 15.376], [5.417, 10.231, 11.189], [9.252, 10.457, 17.152], [3.694, 3.08, 17.594], [6.972, 4.966, 15.295], [1.558, 5.831, 12.76], [0.517, 5.375, 14.748], [6.05, 10.279, 17.906]]}, "structure_after_r2SCAN": {"cell_angstrom": [10.5, 10.5, 29.0], "elements": "O Si O Si O O O O O O Si O Si O O O O Si O Si O O O Si O O Si O O O O Si Si Si O O Si O Si O O O O O O O Si Si Si O Si O Si Si O Si O O O O Si O Si Si O O O O O O Si O O Hf O O Hf Hf Hf Hf O Hf O O Hf O Hf Hf Hf Hf O Hf O O O Hf O O Hf Hf O O O O O O O O O O O Hf Hf O O O O O Hf O Hf Hf O Hf Hf O O O Hf O O O O O O O Hf O O O O O O O Ge O O O O Y Y Y O Y O Y Ge O O O O O O Y O", "tags": "011100111010010010100100011001100000111000110001110100000111101111111011211212222112122221111221122112222122121211212221211211122221121111121211111111111111111111111", "positions_angstrom": [[3.092, 1.121, 7.523], [9.465, 10.51, 12.389], [4.885, 6.293, 10.015], [6.86, 9.496, 11.008], [2.183, 6.984, 5.732], [3.866, 6.94, 7.772], [1.726, 2.456, 9.197], [10.371, 8.165, 9.907], [5.593, 2.193, 12.099], [9.058, 6.115, 8.441], [1.109, 9.111, 10.541], [5.565, 9.463, 7.365], [1.804, 0.98, 8.489], [0.177, 5.535, 10.337], [3.583, 2.873, 5.709], [0.832, 9.074, 6.37], [6.638, 1.676, 9.676], [8.568, 6.41, 6.931], [1.739, 10.227, 9.49], [7.041, 9.083, 7.926], [3.903, 4.361, 8.006], [8.148, 10.385, 11.41], [1.005, 6.893, 8.044], [4.42, 4.039, 6.492], [9.868, 6.897, 6.041], [5.673, 10.531, 13.685], [5.638, 2.701, 10.52], [9.535, 0.22, 5.362], [8.294, 2.97, 7.992], [3.369, 0.894, 12.635], [2.284, 8.176, 11.05], [8.001, 0.454, 5.895], [0.483, 0.132, 6.097], [3.167, 1.306, 5.918], [6.786, 10.088, 5.157], [8.024, 4.979, 6.308], [2.611, 3.447, 10.088], [6.684, 8.311, 12.176], [8.261, 5.296, 15.761], [7.524, 7.674, 7.173], [7.779, 2.079, 5.716], [0.487, 0.898, 7.544], [7.045, 8.901, 9.526], [10.099, 4.25, 12.587], [7.997, 10.326, 7.424], [5.934, 3.531, 6.698], [3.774, 6.914, 6.128], [7.763, 2.899, 9.519], [3.377, 7.656, 14.916], [0.309, 9.99, 11.665], [7.532, 3.424, 6.64], [3.975, 8.522, 16.148], [3.947, 5.738, 8.879], [5.308, 9.598, 5.768], [4.627, 8.132, 5.416], [0.841, 7.464, 6.52], [4.285, 0.281, 5.35], [6.613, 3.967, 10.122], [9.681, 1.61, 12.722], [0.989, 1.034, 15.28], [9.051, 3.011, 12.215], [4.343, 5.45, 5.664], [10.391, 6.69, 9.223], [4.913, 0.694, 12.38], [8.98, 2.9, 10.576], [1.785, 3.54, 11.504], [4.087, 2.806, 10.175], [2.706, 5.099, 9.862], [4.788, 2.78, 14.914], [1.712, 0.873, 5.286], [0.813, 4.871, 11.661], [7.704, 3.408, 12.934], [3.547, 3.162, 21.522], [8.685, 9.871, 18.818], [9.321, 4.051, 15.532], [8.748, 8.408, 23.477], [2.077, 10.013, 15.868], [10.044, 3.157, 23.105], [2.133, 8.41, 22.004], [4.796, 3.158, 23.107], [6.268, 10.158, 21.715], [5.951, 3.94, 13.737], [4.742, 1.708, 19.056], [8.797, 6.657, 21.519], [4.588, 6.325, 19.521], [8.747, 1.41, 23.477], [10.044, 6.657, 23.105], [10.046, 10.157, 23.106], [7.382, 1.408, 22.001], [2.683, 4.964, 16.561], [9.753, 8.129, 18.9], [4.931, 1.817, 16.767], [4.833, 4.329, 19.471], [8.796, 10.156, 21.52], [3.499, 8.41, 23.48], [5.725, 8.409, 17.246], [3.235, 6.254, 18.161], [3.498, 4.914, 23.481], [2.132, 4.911, 22.005], [6.762, 3.127, 19.111], [3.479, 6.082, 15.16], [0.689, 4.908, 23.527], [3.498, 1.411, 23.48], [8.748, 4.909, 23.478], [1.019, 6.66, 21.716], [2.016, 4.734, 19.948], [8.798, 3.158, 21.519], [5.941, 8.407, 23.525], [1.028, 3.029, 18.233], [6.27, 3.157, 21.716], [1.686, 9.928, 17.721], [4.796, 10.157, 23.106], [3.113, 3.083, 19.29], [7.239, 8.71, 19.908], [5.94, 1.407, 23.528], [10.277, 0.454, 19.406], [1.019, 3.158, 21.718], [1.019, 10.16, 21.717], [7.383, 4.908, 22.002], [6.509, 2.881, 17.221], [2.131, 1.409, 22.006], [8.155, 6.679, 18.936], [7.367, 4.93, 19.927], [7.382, 8.408, 22.002], [5.411, 10.34, 19.675], [6.574, 8.43, 15.207], [7.176, 1.153, 19.85], [3.547, 10.159, 21.522], [4.795, 6.657, 23.105], [6.268, 6.657, 21.715], [3.548, 6.661, 21.521], [4.724, 4.933, 12.715], [1.87, 8.635, 19.935], [0.69, 8.408, 23.529], [9.929, 5.46, 19.388], [2.254, 1.243, 19.914], [10.261, 3.59, 19.659], [1.029, 5.997, 16.747], [8.815, 2.906, 18.575], [0.69, 1.407, 23.529], [9.035, 6.605, 15.066], [5.94, 4.907, 23.527], [7.741, 8.384, 17.484], [4.651, 8.597, 19.145], [1.356, 10.25, 19.409], [9.169, 9.731, 13.752], [3.584, 0.699, 15.711], [6.057, 6.664, 18.288], [8.242, 5.626, 17.329], [8.76, 8.792, 15.555], [10.028, 2.188, 16.657], [2.649, 2.187, 14.183], [4.293, 7.976, 13.565], [3.632, 6.602, 11.728], [1.871, 8.258, 14.784], [1.064, 6.784, 18.851], [5.89, 8.793, 13.66], [1.718, 3.9, 15.163], [5.414, 10.274, 11.13], [9.058, 10.63, 16.963], [3.547, 3.228, 17.325], [6.807, 5.112, 15.096], [1.554, 5.881, 12.661], [0.378, 5.54, 14.568], [5.811, 10.407, 17.633]]}, "run_times": ["melt and quench of 2 cells with the learned potential PET-MAD, 64 runs (165 atoms): 2,286 to 6,324 s each on 4 vCPUs (AMD EPYC, Intel Xeon).", "r²SCAN relaxation, 128 runs (165 atoms): 93 to 1,275 s each on 16 vCPUs (AMD EPYC, Intel Xeon).", "HSE06 single point, 4 runs (165 atoms): 415 to 929 s each on 16 vCPUs (AMD EPYC, Intel Xeon)."]}